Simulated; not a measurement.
{"formula": "BaAu2SiTe4", "space_group": "I222", "property": "electronic permittivity and Born charges", "method": {"name": "HSE06 perturbation theory, with the ions held, on the structure from r²SCAN+rVV10", "program": "dft", "known_error": "In our tests of HSE06 on 19 crystals without moments, the electronic permittivity was typically 2% from the measured one, and at worst 35% too low."}, "notes": ["The indices and the reflectance, at normal incidence, hold well below the gap and above the vibrations, and the polarisability is by Clausius and Mossotti's relation. A single permittivity is a mean over directions, and the single index and the reflectance follow from the mean electronic permittivity. The principal indices are listed lowest first, and the birefringence is their spread.", "Tensors have x along a and y in the plane of a and b, and a Born tensor is that of the atom at its site's listed position, with a row for each direction of the field.", "The structure's stability wasn't tested in HSE06.", "The remaining notes are on the crystal's structure and ground state.", "The ground state's two gaps alone don't show whether spin–orbit coupling has inverted the bands.", "Without spin–orbit coupling, a narrow gap in r²SCAN+rVV10 of a compound of Sb, Te, Hg or Tl can be too wide as well as too narrow."], "caution": "Some of these results are doubtful; see the notes after them.", "structure": {"cell": {"a": 7.174, "b": 8.279, "c": 8.738}, "sites": [["Ba", "2a", 0, 0, 0], ["Au", "4j", 0, 0.5, 0.1676], ["Si", "2c", 0, 0, 0.5], ["Te", "8k", 0.201, 0.1814, 0.6653]], "relaxed_in": "r²SCAN+rVV10", "starting_structure": "a calculated one from the Open Quantum Materials Database"}, "values": {"electronic_permittivity": 8.12, "refractive_index": 2.85, "principal_refractive_indices": [2.66, 2.805, 3.069], "birefringence": 0.409, "reflectance_below_the_gap": 0.231, "electronic_polarisability_Å3_per_formula_unit": 43.6, "electronic_permittivity_tensor": [[9.42, 0, 0], [0, 7.87, 0], [0, 0, 7.08]], "born_charges_e": [{"site": "Ba", "mean": 2.83, "tensor": [[2.19, 0, 0], [0, 3.1, 0], [0, 0, 3.21]]}, {"site": "Au", "mean": 0.59, "tensor": [[0.92, -0.17, 0], [-0.21, 0.74, 0], [0, 0, 0.11]]}, {"site": "Si", "mean": 2.11, "tensor": [[2.85, 0, 0], [0, 1.38, 0], [0, 0, 2.12]]}, {"site": "Te", "mean": -1.53, "tensor": [[-1.72, -0.54, -0.11], [-0.15, -1.49, 0.06], [0.31, 0.04, -1.38]]}]}, "ground_state": {"method": "r²SCAN+rVV10", "program": "dft", "energy_above_hull_meV_per_atom": 39, "magnetic_order": "none"}, "notes_on_the_results": {"notes": ["Those differ slightly, which adds to the error of any difference between the runs, and can by itself fail a check.", "The field's first k-mesh was too coarse, so HSE06's response is from a finer one.", "Where the gap without exact exchange is narrow or closed, as it is here, HSE06's electronic permittivity can be far off.", "Spin–orbit coupling may invert the bands, and these values, which leave it out, could then be far off."]}, "run_times": {"this_property": ["HSE06 single point (8 atoms, 3×3×3 k-mesh): 20 s on 16 vCPUs (AMD EPYC).", "HSE06 DFPT permittivity and Born charges with their ground state (8 atoms, 3×3×3 k-mesh): 14 min on 16 vCPUs (AMD EPYC).", "HSE06 DFPT permittivity and Born charges with their ground state (8 atoms, 5×5×5 k-mesh, further k-points of its own for the field's response): 6.0 min on 32 vCPUs (Intel Xeon).", "Together these used 7.1 vCPU-hours."]}}